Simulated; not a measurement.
{"formula": "NaCr5Se8", "space_group": "C2/m", "property": "lattice thermal conductivity", "of": {"temperature_K": 300}, "method": {"name": "harmonic phonons by finite displacements in r²SCAN", "program": "Our DFT code for the forces and phonopy 4.13 for the interpolation, with our own scripts for the force constants and sums", "known_error": "In our tests of r²SCAN, 11 of 136 crystals with a measured structure had an imaginary mode, and in 7 crystals whose lowest mode was at 20i to 73i cm⁻¹, VASP's lay within 9 cm⁻¹ of it."}, "notes": ["Wavevectors q are in the reciprocal axes of the conventional cell.", "The remaining notes are on the crystal's structure and ground state.", "r²SCAN can choose the wrong magnetic order, or give one to a crystal that really has none."], "caution": "The crystal's structure or ground state is in some doubt; see the notes after the results.", "structure": {"cell": {"a": 19.059, "b": 3.664, "c": 8.987, "beta": 106.44}, "sites": [["Na", "2a", 0, 0, 0], ["Cr", "2d", 0, 0.5, 0.5], ["Cr", "4i", 0.1561, 0, 0.4664], ["Cr", "4i", 0.2044, 0, 0.8338], ["Se", "4i", 0.0774, 0, 0.6475], ["Se", "4i", 0.2629, 0, 0.3469], ["Se", "4i", 0.3303, 0, 0.0119], ["Se", "4i", 0.4211, 0, 0.6892]], "relaxed_in": "r²SCAN", "starting_structure": "a calculated one from the Materials Project"}, "values": {"conductivity_W_per_m_K": null}, "ground_state": {"method": "r²SCAN", "program": "our DFT code", "energy_above_hull_meV_per_atom": 15, "magnetic_order": "ferromagnetic"}, "notes_on_the_results": {"notes": ["No conductivity was calculated, since the Boltzmann equation needs every phonon to be real.", "There are imaginary modes at 6 of the 6 wavevectors that were calculated. The lowest calculated mode is 75i cm⁻¹ at q = (1/2, 1/2, 1/2). It has 100% of its kinetic energy on Na, and moves the atoms mostly along a. Na moves furthest. So the crystal would distort at 0 K, unless zero-point motion prevents it. Heat can make such a structure stable, which harmonic phonons can't show.", "The remaining notes are on the crystal's structure and ground state.", "Without a U, the gap in r²SCAN of a compound with moments on an open d shell can be several times too narrow."]}, "run_times": {"this_property": ["Our DFT code, r²SCAN single point, 122 runs (spin-polarised): from 35 s (14 atoms, 192 k-points) to 4.5 min (28 atoms, 96 k-points) on 16 vCPUs (AMD EPYC), summing to 5.4 h.", "Our DFT code, PBEsol+U single point, 12 runs (14 atoms, spin-polarised): from 12 s (25 k-points, light settings) to 53 s (40 k-points) on 4 vCPUs (AMD EPYC), summing to 6.0 min.", "Our DFT code, PBEsol+U single point, 2 runs (14 atoms, spin-polarised): 16 s (160 k-points) and 31 s (405 k-points) on 16 vCPUs (AMD EPYC).", "Our DFT code, PBEsol+U search for the lowest filling of the orbitals, 2 runs (14 atoms, 10 k-points, spin-polarised, light settings): 10 to 20 s each on 4 vCPUs (AMD EPYC).", "Our DFT code, PBEsol+U relaxation (14 atoms, 80 k-points, spin-polarised, 6 steps): 29 s on 16 vCPUs (AMD EPYC).", "Our DFT code, PBEsol+U single point with band energies, 4 runs (14 atoms, 405 k-points, spin-polarised): from 32 s (bands at 10 k-points) to 67 s (bands at 228 k-points) on 16 vCPUs (AMD EPYC), summing to 3.0 min.", "phonopy, phonon spectrum and thermal properties from given force constants (14 atoms): 3 s on 4 vCPUs (AMD EPYC).", "phonopy, phonon density of states from given force constants (14 atoms): 2 s on 4 vCPUs (AMD EPYC).", "Together these used 89 vCPU-hours."]}}